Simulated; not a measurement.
{"formula": "Cs2Sb2Se5", "space_group": "P-1", "property": "Bader charges", "method": {"name": "r²SCAN+rVV10, with Bader's analysis of the density", "program": "our DFT code", "known_error": "In our tests on over 100 crystals, our DFT code's and VASP's mean charges of an element differed by 0.01 e in the median, and by about 0.3 e at most, in perchlorates, where our DFT code's match a calculation with all the electrons."}, "notes": ["Sites are numbered by element in the order of the structure's list, and are given only where an element's atoms differ by 0.05 e or more.", "A Bader charge is not an oxidation state: in a salt it's usually smaller, and in an alloy it also counts how the atoms share the space.", "Our own script averages the atoms' charges, and gives any maximum of the density on a bond between two like atoms of a non-metal or metalloid to those atoms.", "The values leave out spin–orbit coupling.", "The remaining notes are on the crystal's structure and ground state.", "Without spin–orbit coupling, a narrow gap in r²SCAN+rVV10 of a compound of Sb, Te, Hg or Tl can be too wide as well as too narrow."], "structure": {"cell": {"a": 6.247, "b": 7.302, "c": 7.735, "alpha": 72.4, "beta": 71.15, "gamma": 85.97}, "sites": [["Cs", "2i", 0.4137, 0.1858, 0.1718], ["Sb", "2i", 0.1159, 0.3022, 0.6744], ["Se", "1a", 0, 0, 0], ["Se", "2i", 0.1002, 0.5743, 0.8329], ["Se", "2i", 0.2807, 0.6609, 0.3614]], "relaxed_in": "r²SCAN+rVV10", "starting_structure": "a calculated one from the Alexandria database"}, "values": {"mean_charges_e": {"Cs": 0.8, "Sb": 0.9, "Se": -0.68}, "charges_of_unlike_sites_e": {"Se1": -0.96, "Se2": -0.41, "Se3": -0.81}, "mean_basin_volumes_Å3": {"Cs": 38.9, "Sb": 29.2, "Se": 35.1}}, "ground_state": {"method": "r²SCAN+rVV10", "program": "our DFT code", "energy_above_hull_meV_per_atom": 74, "magnetic_order": "none"}, "notes_on_the_results": {"notes": ["The basins leave out 2% of the cell, where the density is under 0.001 electrons per bohr³."]}, "run_times": {"this_property": ["Our DFT code, r²SCAN+rVV10 single point with Bader charges (9 atoms, 150 k-points): 23 s on 16 vCPUs (Intel Xeon)."]}}